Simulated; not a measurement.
{"formula": "Sr2Cu2S3", "space_group": "C2/m", "property": "band gap under pressure", "method": {"name": "r²SCAN, from cells of slightly less and more volume with the shape and atoms relaxed, at 0 K", "program": "dft", "known_error": "In our tests of r²SCAN on nine mostly stiff crystals without moments, the gap's dE/d ln V was on average 1.0 eV from the measured one and its dE/dP 7 meV per GPa, though a soft crystal's error per GPa can be many times that."}, "notes": ["The remaining notes are on the crystal's structure and ground state.", "r²SCAN puts Cu's and Ag's filled d levels too high, so such a compound's gap is typically 0.6 to 1.1 eV too narrow, and can close."], "structure": {"cell": {"a": 13.394, "b": 4.05, "c": 6.019, "beta": 105.86}, "sites": [["Sr", "4i", 0.3439, 0, 0.7997], ["Cu", "4i", 0.0948, 0, 0.7292], ["S", "2a", 0, 0, 0], ["S", "4i", 0.3328, 0, 0.3038]], "relaxed_in": "r²SCAN", "starting_structure": "a calculated one from the Alexandria database"}, "values": {"gap_slope_with_pressure_meV_per_GPa": -83.6, "gap_slope_with_log_volume_eV": 2.68, "least_direct_gap_slope_with_log_volume_eV": -1.26, "hydrostatic_bulk_modulus_GPa": 32.1}, "ground_state": {"method": "r²SCAN", "program": "dft", "energy_above_hull_meV_per_atom": 64, "band_gap_eV": 1.04, "magnetic_order": "none"}, "notes_on_the_results": {"notes": ["With 2% less and more volume (steps of 0.02 in ln V), and the shape and atoms relaxed, the pressure changes by +0.68 and −0.61 GPa, which is a bulk modulus of 32.1 GPa. Each 1% of volume changes a by 0.39%, b by 0.11% and c by 0.26%, and the angles too.", "The r²SCAN gap changes by −52 meV when squeezed and by +56 meV when stretched, so dE/d ln V is 2.68 eV and dE/dP is −83.6 meV per GPa.", "The least direct gap changes by +28 meV when squeezed and by −23 meV when stretched, so its dE/d ln V is −1.26 eV and its dE/dP is 39.4 meV per GPa."]}, "run_times": {"this_property": ["r²SCAN relaxation in a fixed cell, 9 runs (7 atoms, 240 k-points): from 6 s (2 steps) to 13 s (5 steps) on 16 vCPUs (AMD EPYC), summing to 79 s.", "r²SCAN single point with band energies, 3 runs (7 atoms, bands at 75 k-points): from 10 s (72 k-points) to 16 s (144 k-points) on 4 vCPUs (AMD EPYC), summing to 40 s.", "Together these used 24 vCPU-minutes."]}}